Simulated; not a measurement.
{"material": "amorphous SiO₂/largely crystalline HfO₂ with an oxide layer of 75% Be and 25% Sc", "family": "dipole layers between amorphous silica and largely crystalline hafnia", "design": {"dopant": "Sc", "codopant": "Be", "share": 75}, "added_cations_1e14_per_cm2": {"Be": 5.44, "Sc": 1.81}, "method": "Learned potentials made this structure. NEP89 quenched the two films, and PET-MAD relaxed them, and then, with every mass set to 25 u, melted the middle of the stack at 5000 K, held it at 3200 K for 4.5 ps, cooled it to 1400 K in 9 ps and then to 100 K, and relaxed it. r²SCAN at 500 eV (PAW, Γ point, dipole correction) then relaxed it for up to 12 steps, towards 0.12 eV/Å. Atoms tagged 0 stayed where the potentials put them, and those tagged 2 moved as one body. The undoped stacks' and crystalline oxides' values were calculated beforehand in the DFT code, with the same PAW files. A threshold shift is the vacuum step of a blank, which is the same stack with a layer of HfO₂, less this stack's.", "check_against_measurements": "This method missed its check: for six elements, differences between mean shifts were 0.32 V off, where 0.25 was allowed and predicting no change gives 0.44. That supports a large change's direction, and not its size. The other quantities are unchecked. No measured shift was compared for Be. Measured with Sc alone, in other stacks: −0.05 V for a whole film of its oxide, with fixed charge taken out (Adachi et al., ECS Transactions 11(4), 157, 2007).", "limits": "There is no silicon channel, gate metal or fixed charge, and the layer was put at the interface by hand. The potentials have no explicit long-range electrostatics. PET-MAD's energies favour large dipoles more than r²SCAN's do, so it probably exaggerates differences between layers. The slab's free faces can set its gap. The melt's height is fixed by an assumed volume for each oxide, which the added thickness mostly repeats.", "note": "This is one small glass. Its step scatters from glass to glass by 0.6 to 1.2 V, depending on the layer, so only the mean of many is a prediction. A state's shares are as the DFT code divides it among the atoms, and another division would give other shares.", "zero_of_the_shifts": "The blank only adds HfO₂ to HfO₂, which should shift nothing, yet its vacuum step lies 0.26 ± 0.05 V from that of the stack with no layer, for an unknown cause. So the zero of these shifts is unsure by about that much, and those from the blank were mostly more negative than the measured ones.", "threshold_shift_of_all_cells_V": {"mean": 0.051, "standard_error": 0.065, "cells": 128, "mean_from_the_stack_with_no_layer": 0.316}, "r2SCAN": {"vacuum_step_hafnia_less_silica_eV": -0.549, "slab_gap_eV": 4.242, "highest_filled_state_shares": {"Si": 0.0, "O": 0.95, "Hf": 0.05, "Be": 0.0, "Sc": 0.0}, "lowest_empty_state_shares": {"Si": 0.0, "O": 0.39, "Hf": 0.61, "Be": 0.0, "Sc": 0.0}, "threshold_shift_V": -0.072, "largest_force_left_eV_per_angstrom": 0.101, "dopants": {"Be": {"effective_coordination_number": 3.31, "oxygen_bond_angstrom": 1.605, "share_of_its_oxygens_on_Si": 0.44, "share_of_its_oxygens_on_Hf": 0.67}, "Sc": {"effective_coordination_number": 3.95, "oxygen_bond_angstrom": 2.01, "share_of_its_oxygens_on_Si": 0.62, "share_of_its_oxygens_on_Hf": 0.5}}, "Si_O_Si_bridges": 38, "oxygens_on_one_Si": 19, "O_O_bonds": 0}, "structure_from_the_learned_potentials": {"cell_angstrom": [10.5, 10.5, 28.0], "elements": "Si O O Si Si O O O O Si O O O Si O Si O Si O O O O Si O Si Si Si Si O O Si O O O Si Si Si Si O O O O Si O O O Si O O O O O O O O Si O O O O O O O O O Si O Si O Si O Si O O O Hf O O Hf O Hf Hf Hf O O Hf Hf O Hf O O O Hf O Hf O O O O O Hf Hf O O Hf O Hf O O O O O O Hf Hf O O Hf O O O O O Hf O Hf O O O Hf O Hf O O O Hf Hf O O Hf O O O O O O O Be Sc O Be O Be Be Be O O Sc Be O O", "tags": "01111010111010101101110001110011001101001000010100111111110111100010000121221121212121122221121111212221221111211112212212112222221221121211212111111111111111111", "positions_angstrom": [[6.169, 8.598, 8.462], [1.387, 7.177, 15.026], [9.654, 3.207, 9.594], [9.604, 0.642, 11.587], [1.037, 5.616, 15.228], [3.147, 6.063, 6.703], [2.206, 8.828, 10.665], [7.966, 6.501, 5.96], [5.211, 9.464, 11.969], [9.532, 6.521, 11.568], [1.888, 9.365, 16.214], [3.481, 0.656, 8.123], [9.457, 2.258, 12.021], [1.668, 5.991, 7.393], [5.684, 1.384, 12.783], [1.436, 3.488, 6.094], [0.669, 0.176, 11.802], [1.476, 4.168, 12.811], [7.749, 8.847, 8.654], [8.05, 4.28, 15.128], [5.372, 0.984, 10.129], [0.553, 6.814, 11.11], [9.06, 3.06, 6.44], [9.16, 4.525, 7.084], [2.323, 1.757, 8.311], [9.736, 3.616, 11.146], [5.495, 7.925, 11.452], [1.235, 7.727, 9.94], [2.502, 4.258, 5.081], [5.231, 5.897, 5.303], [9.013, 8.046, 9.192], [5.554, 4.537, 16.109], [0.892, 1.212, 8.832], [1.892, 6.64, 8.873], [5.035, 0.498, 11.624], [0.704, 1.807, 16.892], [6.396, 6.218, 6.447], [2.101, 9.931, 11.877], [6.425, 4.864, 7.384], [9.197, 1.808, 7.473], [8.831, 4.96, 11.532], [5.918, 7.503, 7.303], [6.14, 3.351, 6.807], [2.119, 2.193, 6.758], [5.834, 2.175, 7.877], [2.755, 2.636, 9.656], [3.899, 4.96, 5.731], [3.284, 0.704, 11.5], [10.445, 3.09, 5.5], [4.702, 3.563, 6.058], [2.345, 4.714, 15.766], [0.445, 4.654, 14.004], [0.674, 4.278, 11.402], [9.892, 0.954, 16.518], [5.624, 8.051, 9.846], [3.053, 2.439, 11.258], [4.272, 6.94, 11.667], [9.202, 0.675, 9.996], [7.493, 2.953, 5.925], [1.693, 2.102, 15.642], [8.623, 7.482, 10.651], [0.036, 8.64, 9.27], [2.019, 2.633, 12.507], [9.209, 6.753, 8.291], [0.376, 6.528, 6.473], [5.028, 0.92, 8.542], [9.253, 6.881, 13.101], [9.854, 1.72, 8.956], [5.696, 10.062, 8.041], [9.309, 6.097, 6.843], [1.32, 4.409, 7.454], [6.754, 3.446, 15.702], [7.231, 10.044, 21.101], [9.719, 8.993, 14.774], [1.977, 2.309, 22.867], [5.481, 3.68, 21.391], [4.902, 10.144, 15.451], [4.363, 8.072, 16.987], [3.733, 6.264, 22.494], [1.99, 8.812, 19.065], [1.981, 3.679, 21.394], [8.138, 8.668, 13.583], [8.98, 8.93, 21.394], [8.673, 3.502, 19.252], [5.483, 5.119, 22.918], [5.534, 9.894, 17.582], [0.183, 7.688, 18.769], [7.229, 7.518, 20.91], [0.233, 6.266, 22.494], [0.228, 7.518, 20.91], [8.98, 7.56, 22.867], [4.084, 5.614, 18.013], [3.403, 8.804, 15.051], [5.482, 10.369, 22.917], [3.581, 1.834, 18.811], [5.502, 8.438, 19.228], [8.951, 8.764, 19.298], [0.098, 5.567, 16.583], [1.978, 7.559, 22.869], [2.259, 3.449, 19.34], [1.98, 8.93, 21.395], [7.232, 6.265, 22.493], [3.725, 7.518, 20.911], [5.441, 0.888, 19.085], [0.231, 1.016, 22.492], [0.231, 10.043, 21.104], [7.066, 2.12, 18.818], [6.091, 4.339, 13.152], [3.58, 3.134, 17.186], [2.724, 5.083, 13.038], [0.227, 2.267, 20.908], [7.132, 5.833, 17.653], [7.372, 10.091, 14.83], [8.951, 4.578, 17.577], [7.515, 7.402, 18.849], [8.981, 10.368, 22.917], [3.724, 2.267, 20.908], [1.924, 4.613, 17.823], [0.232, 4.794, 21.104], [1.981, 10.368, 22.918], [1.755, 6.346, 18.742], [5.478, 2.31, 22.863], [0.255, 3.297, 17.482], [5.85, 6.674, 16.187], [1.984, 5.117, 22.919], [3.731, 1.016, 22.492], [8.978, 2.31, 22.863], [3.731, 4.794, 21.104], [5.478, 7.56, 22.866], [8.981, 3.681, 21.392], [7.045, 8.398, 17.112], [7.232, 1.017, 22.49], [3.73, 10.043, 21.104], [7.496, 3.129, 17.135], [1.557, 1.038, 18.07], [5.48, 8.931, 21.393], [3.593, 7.41, 18.771], [7.226, 2.27, 20.907], [5.416, 3.404, 18.981], [8.732, 9.886, 16.413], [8.982, 5.119, 22.917], [7.36, 0.438, 17.61], [7.232, 4.796, 21.102], [4.444, 7.029, 14.679], [4.394, 3.205, 11.588], [3.638, 10.484, 17.885], [10.164, 8.494, 17.057], [6.077, 0.585, 14.769], [4.501, 5.724, 13.11], [6.721, 7.462, 12.403], [2.734, 3.151, 15.844], [7.234, 6.963, 14.834], [5.521, 2.977, 12.612], [0.546, 8.462, 15.657], [2.15, 10.079, 17.66], [9.271, 6.205, 18.839], [2.603, 9.411, 13.293], [7.733, 5.456, 13.571], [4.802, 4.229, 17.644], [6.166, 2.077, 15.185], [8.63, 10.099, 12.28]]}, "structure_after_r2SCAN": {"cell_angstrom": [10.5, 10.5, 28.0], "elements": "Si O O Si Si O O O O Si O O O Si O Si O Si O O O O Si O Si Si Si Si O O Si O O O Si Si Si Si O O O O Si O O O Si O O O O O O O O Si O O O O O O O O O Si O Si O Si O Si O O O Hf O O Hf O Hf Hf Hf O O Hf Hf O Hf O O O Hf O Hf O O O O O Hf Hf O O Hf O Hf O O O O O O Hf Hf O O Hf O O O O O Hf O Hf O O O Hf O Hf O O O Hf Hf O O Hf O O O O O O O Be Sc O Be O Be Be Be O O Sc Be O O", "tags": "01111010111010101101110001110011001101001000010100111111110111100010000121221121212121122221121111212221221111211112212212112222221221121211212111111111111111111", "positions_angstrom": [[6.169, 8.598, 8.462], [1.155, 6.889, 15.178], [9.613, 3.2, 9.573], [9.566, 0.612, 11.604], [0.75, 5.33, 15.331], [3.147, 6.063, 6.703], [2.163, 8.79, 10.723], [7.966, 6.501, 5.96], [5.002, 9.465, 11.919], [9.428, 6.457, 11.573], [1.601, 9.067, 16.295], [3.481, 0.656, 8.123], [9.386, 2.23, 12.012], [1.668, 5.991, 7.393], [5.677, 1.462, 12.62], [1.436, 3.488, 6.094], [0.632, 0.162, 11.827], [1.304, 4.137, 12.846], [7.749, 8.847, 8.654], [7.764, 3.954, 15.303], [5.287, 1.018, 10.117], [0.458, 6.771, 11.113], [9.06, 3.06, 6.44], [9.16, 4.525, 7.084], [2.323, 1.757, 8.311], [9.656, 3.579, 11.131], [5.387, 7.936, 11.44], [1.198, 7.69, 9.979], [2.502, 4.258, 5.081], [5.231, 5.897, 5.303], [8.991, 8.028, 9.215], [5.202, 4.224, 16.127], [0.892, 1.212, 8.832], [1.892, 6.64, 8.873], [4.953, 0.51, 11.602], [0.333, 1.447, 17.002], [6.396, 6.218, 6.447], [2.048, 9.89, 11.942], [6.425, 4.864, 7.384], [9.197, 1.808, 7.473], [8.733, 4.897, 11.509], [5.918, 7.503, 7.303], [6.14, 3.351, 6.807], [2.119, 2.193, 6.758], [5.834, 2.175, 7.877], [2.725, 2.626, 9.686], [3.899, 4.96, 5.731], [3.206, 0.726, 11.562], [10.445, 3.09, 5.5], [4.702, 3.563, 6.058], [1.998, 4.344, 15.838], [0.172, 4.485, 14.001], [0.591, 4.25, 11.391], [9.508, 0.592, 16.698], [5.589, 8.062, 9.836], [2.939, 2.454, 11.311], [4.222, 6.87, 11.624], [9.204, 0.658, 9.997], [7.493, 2.953, 5.925], [1.291, 1.748, 15.734], [8.548, 7.433, 10.646], [0.008, 8.622, 9.314], [1.888, 2.617, 12.553], [9.209, 6.753, 8.291], [0.376, 6.528, 6.473], [5.028, 0.92, 8.542], [9.12, 6.778, 13.107], [9.854, 1.72, 8.956], [5.696, 10.062, 8.041], [9.309, 6.097, 6.843], [1.32, 4.409, 7.454], [6.41, 3.129, 15.784], [6.826, 9.618, 21.191], [9.507, 8.76, 14.9], [1.572, 1.882, 22.956], [5.076, 3.254, 21.481], [4.644, 9.796, 15.642], [4.019, 7.637, 17.043], [3.328, 5.837, 22.584], [1.602, 8.403, 19.152], [1.576, 3.252, 21.483], [8.027, 8.585, 13.56], [8.575, 8.504, 21.484], [8.29, 3.094, 19.329], [5.078, 4.692, 23.007], [5.17, 9.488, 17.743], [-0.201, 7.278, 18.868], [6.824, 7.092, 20.999], [-0.172, 5.839, 22.584], [-0.177, 7.091, 20.999], [8.575, 7.133, 22.957], [3.639, 5.172, 18.153], [3.122, 8.485, 15.134], [5.077, 9.942, 23.006], [3.221, 1.452, 18.9], [5.114, 8.004, 19.323], [8.549, 8.344, 19.377], [-0.263, 5.237, 16.617], [1.573, 7.132, 22.959], [1.874, 3.039, 19.419], [1.575, 8.503, 21.485], [6.827, 5.838, 22.583], [3.32, 7.091, 21.0], [5.08, 0.495, 19.216], [-0.174, 0.589, 22.581], [-0.174, 9.616, 21.193], [6.685, 1.739, 18.904], [6.052, 4.301, 13.144], [3.241, 2.733, 17.242], [2.472, 5.132, 13.131], [-0.178, 1.84, 20.997], [6.723, 5.461, 17.712], [7.122, 9.794, 14.913], [8.599, 4.176, 17.642], [7.116, 6.974, 18.939], [8.576, 9.942, 23.007], [3.319, 1.84, 20.998], [1.603, 4.235, 17.925], [-0.173, 4.368, 21.194], [1.576, 9.941, 23.008], [1.36, 5.944, 18.848], [5.073, 1.883, 22.952], [-0.111, 2.947, 17.572], [5.625, 6.371, 16.144], [1.578, 4.69, 23.008], [3.326, 0.589, 22.582], [8.573, 1.883, 22.953], [3.326, 4.367, 21.193], [5.073, 7.133, 22.955], [8.576, 3.254, 21.481], [6.707, 8.015, 17.197], [6.826, 0.59, 22.58], [3.325, 9.616, 21.194], [7.08, 2.773, 17.236], [1.217, 0.679, 18.158], [5.075, 8.504, 21.482], [3.209, 7.007, 18.842], [6.821, 1.843, 20.996], [5.02, 3.008, 19.058], [8.409, 9.491, 16.552], [8.577, 4.692, 23.007], [6.965, 0.064, 17.67], [6.827, 4.369, 21.191], [4.265, 6.801, 14.633], [4.205, 3.345, 11.701], [3.28, 10.06, 18.044], [9.869, 8.141, 17.163], [5.847, 0.227, 15.104], [4.335, 5.542, 12.988], [6.629, 7.587, 12.393], [2.358, 2.773, 15.922], [7.074, 6.667, 14.854], [5.465, 2.991, 12.545], [0.282, 8.185, 15.786], [1.801, 9.716, 17.752], [8.88, 5.799, 18.885], [2.482, 9.309, 13.361], [7.757, 5.191, 13.728], [4.428, 3.858, 17.708], [5.851, 1.762, 15.216], [8.616, 10.068, 12.342]]}, "run_times": ["melt and quench of 2 cells with the learned potential PET-MAD, 64 runs (161 atoms): 1,920 to 4,810 s each on 4 vCPUs (AMD EPYC, Intel Xeon).", "r²SCAN relaxation, 128 runs (161 atoms): 111 to 1,269 s each on 16 vCPUs (AMD EPYC, Intel Xeon).", "HSE06 single point, 4 runs (161 atoms): 605 to 812 s each on 16 vCPUs (AMD EPYC, Intel Xeon)."]}